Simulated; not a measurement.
{"formula": "C2H12Cl4N4O2OsS2", "space_group": "P-4", "property": "electric field gradients and quadrupole couplings", "method": {"name": "r²SCAN+rVV10", "program": "dft", "known_error": "These runs use the DFT code's usual PAW data, as the ground state did."}, "notes": ["The gradients are for atoms at rest. Vzz is the tensor's principal value of largest size. A coupling is the size of eQVzz/h, for the isotope's tabulated quadrupole moment Q (Stone, IAEA, INDC(NDS)-0833, 2021). A site's number counts its element's sites in the structure's order.", "Spin–orbit coupling is left out, which can move the gradients at and beside Os. In our tests it moved some heavy elements' by next to nothing, and Bi's in Bi₂Se₃ by over half.", "We haven't compared a gradient at Os with measurement, so the known error doesn't cover it.", "The gradients are those of the magnetic state, whose order, uneven filling of the orbitals or slight distortion can give a site a gradient or an asymmetry that the structure's symmetry forbids. Where it makes a site's atoms differ, the largest is given. An NQR line leaves out the hyperfine field of that order, which would split it.", "Our tests had no ²H, and no ¹⁴N in a molecule. Where water or a CH₃, NH₃ or NH₄ group turns, a measured coupling is an average, and can be far smaller.", "The gradient at Os depends on how its open d shell is filled, which spin–orbit coupling, left out here, can change. In our tests on four salts of Fe with nearly degenerate d orbitals, the splittings were mostly 1.6 to 3 times too large.", "The remaining notes are on the crystal's structure and ground state.", "Without a U, the gap in r²SCAN+rVV10 of a compound with moments on an open d shell can be several times too narrow.", "The magnetic orders were compared without spin–orbit coupling, which is strong on Os, and can change which is lowest.", "r²SCAN+rVV10 can choose the wrong magnetic order, or give one to a crystal that really has none."], "caution": "Some of these results are doubtful; see the notes after them.", "structure": {"cell": {"a": 8.356, "c": 9.19}, "sites": [["Os", "2g", 0, 0.5, 0.173], ["C", "4h", 0.0431, 0.3167, 0.8478], ["O", "4h", 0.2856, 0.4425, 0.5434], ["N", "4h", 0.0288, 0.7553, 0.7377], ["N", "4h", 0.178, 0.3945, 0.83], ["H", "4h", 0.0248, 0.2362, 0.6393], ["H", "4h", 0.1377, 0.8065, 0.7502], ["H", "4h", 0.1984, 0.4235, 0.4758], ["H", "4h", 0.2286, 0.4074, 0.7283], ["H", "4h", 0.2383, 0.4334, 0.9188], ["H", "4h", 0.3709, 0.6272, 0.4882], ["S", "4h", 0.0474, 0.7065, 0.0186], ["Cl", "4h", 0.0333, 0.698, 0.367], ["Cl", "4h", 0.2759, 0.4439, 0.1822]], "relaxed_in": "r²SCAN+rVV10", "starting_structure": "a calculated one from the Materials Cloud three-dimensional crystals database, as copied in the data set Massive Atomic Diversity"}, "values": {"sites": {"Os": {"Vzz_1e21_V_per_m2": 31.7, "asymmetry": 0.53, "Vzz_axis": "at right angles to c", "isotope": "189Os", "quadrupole_coupling_size_MHz": 659, "highest_NQR_line_MHz": 345}, "C": {"Vzz_1e21_V_per_m2": 3.19, "asymmetry": 0.08}, "O": {"Vzz_1e21_V_per_m2": -12.5, "asymmetry": 0.91, "isotope": "17O", "quadrupole_coupling_size_MHz": 7.72, "highest_NQR_line_MHz": 2.07}, "N1": {"Vzz_1e21_V_per_m2": -7.06, "asymmetry": 0.32, "isotope": "14N", "quadrupole_coupling_size_MHz": 3.49, "highest_NQR_line_MHz": 2.9}, "N2": {"Vzz_1e21_V_per_m2": -5.75, "asymmetry": 0.52, "isotope": "14N", "quadrupole_coupling_size_MHz": 2.84, "highest_NQR_line_MHz": 2.5}, "H1": {"Vzz_1e21_V_per_m2": 3.44, "asymmetry": 0.18, "isotope": "2H", "quadrupole_coupling_size_MHz": 0.238, "highest_NQR_line_MHz": 0.189}, "H2": {"Vzz_1e21_V_per_m2": 3.39, "asymmetry": 0.18, "isotope": "2H", "quadrupole_coupling_size_MHz": 0.234, "highest_NQR_line_MHz": 0.186}, "H3": {"Vzz_1e21_V_per_m2": 3.88, "asymmetry": 0.09, "isotope": "2H", "quadrupole_coupling_size_MHz": 0.268, "highest_NQR_line_MHz": 0.208}, "H4": {"Vzz_1e21_V_per_m2": 2.57, "asymmetry": 0.22, "isotope": "2H", "quadrupole_coupling_size_MHz": 0.178, "highest_NQR_line_MHz": 0.143}, "H5": {"Vzz_1e21_V_per_m2": 3.36, "asymmetry": 0.17, "isotope": "2H", "quadrupole_coupling_size_MHz": 0.232, "highest_NQR_line_MHz": 0.184}, "H6": {"Vzz_1e21_V_per_m2": 3.09, "asymmetry": 0.13, "isotope": "2H", "quadrupole_coupling_size_MHz": 0.214, "highest_NQR_line_MHz": 0.167}, "S": {"Vzz_1e21_V_per_m2": 18.7, "asymmetry": 0.39, "isotope": "33S", "quadrupole_coupling_size_MHz": 31.3, "highest_NQR_line_MHz": 16.1}, "Cl1": {"Vzz_1e21_V_per_m2": 15.4, "asymmetry": 0.16, "isotope": "35Cl", "quadrupole_coupling_size_MHz": 30.4, "highest_NQR_line_MHz": 15.3}, "Cl2": {"Vzz_1e21_V_per_m2": 18.3, "asymmetry": 0.2, "isotope": "35Cl", "quadrupole_coupling_size_MHz": 36.2, "highest_NQR_line_MHz": 18.2}}}, "ground_state": {"method": "r²SCAN+rVV10", "program": "dft", "energy_above_hull_meV_per_atom": 126, "magnetic_order": "antiferromagnetic"}, "notes_on_the_results": {"notes": ["By Löwdin's projections in the DFT code, Os's d orbitals hold 6.52 electrons, and dxy + dx²−y² − (dxz + dyz)/2 − dz² is +0.52, with z along the axis of Vzz. These counts move charge from anions to cations, so they compare only between sites with like neighbours, and to about 0.03 electron. A positive imbalance makes Vzz more positive, but uneven p orbitals, which aren't counted, often outweigh it.", "Where the asymmetry is near 1, Vzz's sign and axis say little."]}, "run_times": {"this_property": ["r²SCAN+rVV10 single point with electric field gradients (54 atoms, 64 k-points, spin-polarised): 8.3 min on 4 vCPUs (Intel Xeon).", "r²SCAN+rVV10 single point (54 atoms, 64 k-points, spin-polarised): 4.1 min on 16 vCPUs (Intel Xeon).", "Together these used 1.7 vCPU-hours."]}}